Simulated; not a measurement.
{"step": "SiHCl3* → SiHCl2* + Cl*", "covered_by": "Cl*, 10 in the cell, or 8.1 a nm²", "face": "tetragonal MoSi₂(112)", "about": "Part of a network of reactions for the thermal atomic layer deposition of MoSi2 on itself. The slab was cut from the crystal at rev-vdW-DF2's lattice (a = 3.215, c = 7.867 Å), and is 8.3 Å thick, with its lowest 57% of atoms held and Si outermost. In rev-vdW-DF2 it had the lowest surface energy of 19 endings of 9 low-index faces that aren't polar, each in its smallest cell, at chemical potentials midway between those of the film's equilibria with its two neighbouring solids. In rev-vdW-DF2's tests of this slab with Cl, CO and an adatom, a finer k-mesh than the energies' moved an energy of adsorption by up to 0.02 eV (1.8%), a wider cell (where the site was the same) by 0.03 eV (2.3%), and more held layers by 0.09 eV (7.4%), where the percentages are of those energies' mean size. Its outer atoms shift off their symmetric places, in patterns that lie within 0.02 eV a cell of one another. The film is taken to be this form of the crystal, though it may grow in another, or be amorphous.", "method": "Plane-wave PAW DFT in our DFT code. rev-vdW-DF2 made the structures and vibrations, from starts that learned potentials proposed, and r²SCAN+rVV10, optB88-vdW and RPBE are single points on those structures. optB88-vdW is close kin to rev-vdW-DF2, so their agreement shows little. RPBE has no dispersion, so it binds large fragments too weakly, to the slab and to each other. A star marks what is adsorbed. Energies are electronic, with no zero-point energy unless they say so. PET-MAD ran with D3 dispersion. The slab is Mo24Si60, with its lowest 48 atoms held, in a cell of 1.24 nm² by 25 Å, with a dipole correction. Its k-mesh is 2×2 shifted for structures and 3×3 for energies, which are extrapolated from a Gaussian smearing of 0.2 eV. Each energy had a search for lower electronic states. rev-vdW-DF2's also tested for a magnet, and the other methods have spin only where it found one. In a bond or a structure the slab's atoms are marked (s) and the layer's (l), and z is from the slab's highest atom under the layer alone. Atoms count as bonded within 1.22 times the sum of their covalent radii plus 0.1 Å, and hollows of different stacking aren't told apart. Wavenumbers are with the slab held still, so by the reduced mass the stretch of a bond to one of its atoms is too low, by up to about half where that atom is much the lighter. The layer is held still too, so the stretch of a heavy atom's bond to one of its light atoms can be several times too low. The layer's copies are spectators, and whatever the equation names is added to them. Every structure has that same count, which stay whole on the slab but are arranged anew, and its energy is taken against the layer alone, as its own search arranged it, which needn't be the lowest way. What is added can squeeze the spectators into the rest of a small cell, which can cost more than on a wide face at this coverage. Only a metal atom that is added, bare or in a complex, may bond to spectators, and not if one of its ligands is their like. Any other bond to one counts as another species, and so as another step. Whether such a layer would form, or last at a process's temperature, isn't tested here. Each reactant and product is at its lowest found, in a cell of its own with the whole layer. But SiHCl3* was sought by landing the free molecule, so a lower form may lie behind a barrier. A path may pass through such a form, and the values still count from the given one.", "the_layer_alone_in_rev-vdW-DF2": {"copies_by_their_bonds": {"Cl to 1 Si": 7, "Cl to 1 Mo and 1 Si": 3}, "it_rebuilds_the_face": "It moves atoms of the slab by up to about 1.3 Å."}, "search": "The learned potential PET-MAD began 18 scans and 40 guesses with the bonds half made, tried tops in 112 further arrangements of the spectators, and refined the lowest. DFT tried 1 of its lowest paths, and a lower one may exist. Moves between sites, of the spectators too, are taken to be faster than the step.", "known_errors": ["Against 15 barriers of small molecules on Ru, Rh, Ir and NiAl, derived from measurements (three are those of functionals that match molecular beams, one of them RPBE), the mean absolute error was 0.41 eV (46% of the mean size) in rev-vdW-DF2, 0.50 (55%) in r²SCAN+rVV10, 0.35 (39%) in optB88-vdW and 0.16 (18%) in RPBE. On average rev-vdW-DF2 put the 7 from the gas 0.56 eV (77%) too low, the 5 splittings on the surface 0.29 eV (31%) too low and the 3 recombinations 0.28 eV (22%) too high. In rev-vdW-DF2, 29 differences between them of over 0.2 eV (0.87 on average) were 58% off, and 86% had the right sign. So rev-vdW-DF2 missed our pass mark (0.2 eV and 25%, with differences under 50% off and 85% right in sign). RPBE met it. Trends between faces are barely tested. No measured case had a halogen, a precursor or a large ligand, or was on Mo or a silicide.", "That check is of clean faces. Among spectators only two values were checked, water's binding among O on Ru and CO's barrier to burning among O on Rh (with 0.44 of a layer, against the measured 0.5), and the mean absolute error was 0.18 eV (20% of the mean size) in rev-vdW-DF2, 0.33 (37%) in r²SCAN+rVV10, 0.18 (21%) in optB88-vdW and 0.27 (30%) in RPBE. These are too few for a pass.", "A lower arrangement may exist. A fragment that is no step's reactant has seldom had such a start.", "Of 161 random states and tops on covered faces, a search twice as long from another seed found one lower by over 0.1 eV for 29 (18%), by 1.12 eV at most, and only a higher one for 25. It found one for 1 of the 2 that had none.", "In 14 random cases with no spin in the narrower cells, VASP's r²SCAN+rVV10 gave the saddles' heights over their two ends within 0.008 eV of this program's on average (1.0% of their mean size), and 0.04 eV at worst."], "outcome": "The top is a saddle that was converged on DFT's forces, with a negative curvature along its mode. DFT relaxations from its two sides gave the structures before and after it. Those could stop at 0.05 eV/Å, so either may be a shelf and no true minimum.", "top_above_the_reactants_eV": {"covered": {"rev-vdW-DF2": 2.72, "r²SCAN+rVV10": 3.0, "optB88-vdW": 2.78, "RPBE": 3.72, "range": "1.00 eV, 33% of their mean size (0.28 eV without RPBE)"}, "clean": {"rev-vdW-DF2": 0.56, "r²SCAN+rVV10": 0.69, "optB88-vdW": 0.65, "RPBE": 0.81}}, "top_above_the_free_molecule_eV": {"covered": {"rev-vdW-DF2": 2.33, "r²SCAN+rVV10": 2.59, "optB88-vdW": 2.23, "RPBE": 4.01, "range": "1.78 eV, 64% of their mean size (0.36 eV without RPBE)", "signs": "agree"}, "clean": {"rev-vdW-DF2": 0.17, "r²SCAN+rVV10": 0.28, "optB88-vdW": 0.15, "RPBE": 1.04}}, "top_above_the_products_eV": {"covered": {"r²SCAN+rVV10": 1.3, "optB88-vdW": 1.09, "RPBE": 0.82}, "clean": {"rev-vdW-DF2": 1.86, "r²SCAN+rVV10": 2.09, "optB88-vdW": 1.94, "RPBE": 2.06}}, "reaction_energy_eV": {"covered": {"r²SCAN+rVV10": 1.71, "optB88-vdW": 1.69, "RPBE": 2.9, "signs": "agree"}, "clean": {"rev-vdW-DF2": -1.3, "r²SCAN+rVV10": -1.4, "optB88-vdW": -1.29, "RPBE": -1.25}}, "rise_of_the_top_from_the_clean_face_eV": {"rev-vdW-DF2": 2.16, "r²SCAN+rVV10": 2.31, "optB88-vdW": 2.08, "RPBE": 2.97, "range": "0.89 eV, 37% of their mean size (0.23 eV without RPBE)", "signs": "agree"}, "rates": {"about": "By transition-state theory, at kT/h over the highest in free energy of the top and the two sides, with no tunnelling, diffusion or count of equivalent paths. Where two fragments meet, a constant is per site, and is to be multiplied by both coverages. The adsorbate's atoms vibrate harmonically on a rigid slab, with imaginary modes and those under 50 cm⁻¹ raised to that, which understates the entropy of what is loosely bound. They leave out the layer's own vibrations and the entropy of its arrangements.", "°C": [200, 300, 400], "forward": {"rev-vdW-DF2_zero_point_change_to_the_top_eV": -0.03, "rev-vdW-DF2_prefactor_over_the_top_at_300_°C_per_s": "4.7e+11", "log10_rate_constant_per_s": {"rev-vdW-DF2": [-17.0, -12.0, -8.4], "r²SCAN+rVV10": [-20.0, -14.5, -10.6], "optB88-vdW": [-17.6, -12.4, -8.8], "RPBE": [-27.6, -20.8, -15.9], "range": [10.6, 8.8, 7.5], "range_without_RPBE": [3.0, 2.5, 2.2]}}, "backward": {"rev-vdW-DF2_zero_point_change_to_the_top_eV": -0.03, "rev-vdW-DF2_prefactor_over_the_top_at_300_°C_per_s": "1.1e+13", "log10_rate_constant_per_s": {"rev-vdW-DF2": [1.7, 3.7, 5.1], "r²SCAN+rVV10": [-0.5, 1.9, 3.6], "optB88-vdW": [1.8, 3.8, 5.2], "RPBE": [4.6, 6.1, 7.2], "range": [5.1, 4.2, 3.6], "range_without_RPBE": [2.3, 1.9, 1.6]}}, "from_the_gas": {"about": "Of an ideal gas that is trapped at every collision, and then either leaves or takes this step, on 15 sites a nm². It assumes a free way to where the path begins, which may be a ready hole in the layer, so the real chance may be orders of magnitude lower.", "collisions_per_site_and_s_at_10_Pa": [6900.0, 6300.0, 5800.0], "log10_chance_per_collision_if_the_way_in_is_free": {"rev-vdW-DF2": [-29.5, -25.0, -21.8], "r²SCAN+rVV10": [-32.2, -27.3, -23.7], "optB88-vdW": [-28.4, -24.1, -21.0], "RPBE": [-47.4, -39.8, -34.4], "range": [19.0, 15.7, 13.4], "range_without_RPBE": [3.8, 3.2, 2.7]}}}, "in_rev-vdW-DF2": {"apart": {"SiHCl3*": "it lies clear of the slab", "Cl*": "Cl to 1 Si", "SiHCl2*": "Si to 1 Si"}, "along_the_path": {"before": {"eV_against_the_top_on_the_structures_mesh": -1.57, "parting_Si2–Cl5_Å": 2.04, "bonded": "no bond to the slab"}, "top": {"eV_against_the_top_on_the_structures_mesh": 0.0, "parting_Si2–Cl5_Å": 2.42, "bonded": "Si to 1 Si; Cl to 1 Si"}, "after": {"eV_against_the_top_on_the_structures_mesh": -0.41, "parting_Si2–Cl5_Å": 3.27, "bonded": "Si to 1 Si; Cl to 1 Si"}}, "at_the_top": {"bonds_to_the_slab_Å": {"Si2–Si(s)": [2.62], "Cl5–Si(s)": [2.55]}, "own_bonds_Å": {"Cl1–Si2": 2.1, "Si2–H3": 1.5, "Si2–Cl4": 2.05, "Si2–Cl5": 2.42}, "bader_charge_e": -0.28, "bader_charges_e": {"Cl1": -0.7, "Si2": 2.28, "H3": -0.57, "Cl4": -0.7, "Cl5": -0.58}, "work_function_eV": {"the_layer_alone": 5.7, "with_it": 6.04}, "wavenumbers_cm-1": "149i 48 56 79 104 130 163 186 208 228 437 535 650 802 2085", "to_the_nearest_spectators_Å": ["H3–Cl(l) 2.57", "Cl4–Cl(l) 3.13", "Cl1–Cl(l) 3.14"], "structure_Å": "Cl1 0.00 0.00 3.15; Si2 1.36 1.06 1.96; H3 0.50 2.26 1.74; Cl4 2.79 1.73 3.28; Cl5 2.44 -1.03 1.38; Si(s) 1.83 1.31 -0.60; Si(s) 2.50 -1.06 -1.17; Cl(l) -1.94 3.04 1.96; Cl(l) 4.91 1.37 1.00; Cl(l) -0.75 -1.09 0.30"}}, "notes": ["The two faces' tops are bound in unlike ways, so their difference includes a change of path.", "In RPBE the reactant lies above the free molecule at this structure, so barriers and rates from that state mean little there."], "doubts": ["Some of these results are doubtful; see the notes after them."], "notes_on_the_results": {"doubts": ["SiHCl3*, with the layer, moves an atom of the slab by about 1.36 Å, so it doesn't simply lie on the face as that was cut.", "Cl*, with the layer, moves an atom of the slab by about 1.34 Å, so it doesn't simply lie on the face as that was cut.", "SiHCl2*, with the layer, moves an atom of the slab by about 1.7 Å, so it doesn't simply lie on the face as that was cut.", "In rev-vdW-DF2 1 of 5 starts of SiHCl2* on the clean face didn't stay as they were. The lowest of those became SiHCl* + Cl*, 0.03 eV below the given state, which may be short-lived.", "The top, with the layer, moves an atom of the slab by about 1.34 Å, so it doesn't simply lie on the face as that was cut."]}, "run_times": ["a search for a fragment's layers with the learned potential PET-MAD (102 atoms): 1,778 s on 16 vCPUs (AMD EPYC).", "anneals by molecular dynamics, and relaxations with a learned potential, and not DFT (94 atoms): 93 s on one shared H100.", "relaxations with a learned potential, and not DFT (94 atoms): 1 s on one shared H100.", "rev-vdW-DF2 relaxation of a slab in our DFT code, 5 runs (94 atoms): 45 to 79 s each on 16 vCPUs (AMD EPYC, Intel Xeon).", "rev-vdW-DF2 single point on a slab in our DFT code, with a search for lower electronic states, 3 runs (94 to 99 atoms): 82 to 1,040 s each on 16 vCPUs (AMD EPYC, Intel Xeon).", "a search for a fragment's poses with the learned potential PET-MAD (89 atoms): 430 s on 16 vCPUs (AMD EPYC).", "a search for a step's saddles with the learned potential PET-MAD, 2 runs (89 to 99 atoms): 1,259 to 3,388 s each on 16 vCPUs (AMD EPYC).", "a search for a fragment's poses among spectators with the learned potential PET-MAD (99 atoms): 788 s on 16 vCPUs (Intel Xeon).", "rev-vdW-DF2 search for a saddle and its ends in our DFT code, with the learned potential PET-MAD choosing the steps (99 atoms): 378 s on 16 vCPUs (AMD EPYC).", "r²SCAN+rVV10 single point on a slab in our DFT code, with a search for lower electronic states, 2 runs (94 to 99 atoms): 91 to 115 s each on 16 vCPUs (AMD EPYC).", "optB88-vdW single point on a slab in our DFT code, with a search for lower electronic states, 2 runs (94 to 99 atoms): 32 to 35 s each on 16 vCPUs (AMD EPYC).", "RPBE single point on a slab in our DFT code, with a search for lower electronic states, 2 runs (94 to 99 atoms): 29 to 36 s each on 16 vCPUs (AMD EPYC).", "rev-vdW-DF2 force constants of an adsorbate by finite differences in our DFT code (99 atoms): 797 s on 16 vCPUs (Intel Xeon)."]}